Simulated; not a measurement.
{"material": "amorphous Zr₀.₆Dy₀.₄O₁.₅₄N₀.₁₇ on Ge", "family": "amorphous insulators on silicon, germanium and other cubic channels", "design": {"channel": "Ge", "host": "Zr", "guest": "Dy", "share": 0.4, "nitrogen": 0.1}, "what": "one periodic stack of amorphous Zr₀.₆Dy₀.₄O₁.₅₄N₀.₁₇ and Ge(001), with two interfaces", "formula": "Dy18Zr27Ge88N10O82", "method": "A stack is periodic, with two abrupt interfaces on Ge(001), and has no native oxide, interlayer, hydrogen or fixed charge. The insulator has just enough extra anions to take the electrons of the faces' cut bonds. The insulator was melted and quenched between the faces by the learned potential PET-MAD, with every mass set to 25 u, under restraints that keep the channel whole, its back bonds free of anions, the anions apart and the film unpolarised. Then r²SCAN relaxed it for up to about eight steps at one k-point, with the channel's inner planes held, and lined up the two sides by the potentials at their atoms. The insulator's edges are medians over 6 cells of the glass alone, which PET-MAD quenched and r²SCAN relaxed. They are from PBE0 with 1/ε∞ of exact exchange, in one snapshot of PET-MAD's zero-point and 300 K vibrations. The channel's edges are HSE06's at r²SCAN's lattice, with the valence edge raised as spin–orbit coupling raises r²SCAN's. The code is our DFT code, but for the channel's lattice and spin–orbit shift and the glass's ε∞, which are VASP's.", "check_against_measurements": {"summary": "This method failed its check, against internal photoemission from one group on 12 channels and photoemission from seven groups on silicon. Between channels, a change in the insulator's conduction edge over the channel's valence edge was 0.68 eV off (root mean square), where 0.5 was allowed and predicting no change gives 0.70. A change of insulator was 0.69 eV off for electrons, against 0.64, and 0.87 for holes, against 0.92. Without silica, both were about twice as far off as predicting no change. Against internal photoemission, the conduction edges of insulators other than silica lay 0.5 eV too low on silicon, on average, and 0.5 eV too high on germanium. Barriers for holes were 0.7 eV too high on average, and Al₂O₃'s and HfO₂'s on silicon 0.9 to 2.3 eV too high. Nine of the alloy channels weren't compared, SiGe among them. The channel's gap, which the barrier for electrons subtracts, is unchecked, as are the density, the permittivity and the bonds.", "properties": {}}, "known_limit": "Where our DFT code holds a lanthanide's 4f shell in the core, it uses pslibrary's PAW files with an added f projector. That projector was set by agreement with VASP, so a repeat in VASP isn't wholly independent.", "caveats": ["The potential feels no long-range field, and it sets where the ions near the interface end up, and so the interface's dipole. Melting eight pairs again in r²SCAN moved their mean barriers by up to 0.7 eV, and the standard errors leave that out.", "A stack has a gap if r²SCAN gives it over 0.3 eV at its one k-point. The others are averaged in, and the mean is unsound if they are the majority.", "The learned potential treated Dy as Y. DFT has Dy with its 4f shell in the core, so the edges leave out any 4f levels.", "By our own rule, a cell is partly crystallised if its cations' strongest Bragg peak is over half a perfect crystal's. Glassy ones have 0.15 to 0.4 of it, and some lie between.", "The hybrid's gaps of these glasses can miss those of real films by about 2 eV either way. Silica's is 9.9 eV against a measured 8.9 (Afanas'ev and Stesmans, 2000)."], "this_stack": {"electron_barrier_ev": 2.81, "hole_barrier_ev": 1.27, "r2scan_gap_at_one_k_point_ev": 0.283}, "mean_of_all_stacks": {"electron_barrier_ev": 2.096, "hole_barrier_ev": 1.983, "percent_with_a_gap": 60.0}, "partly_crystallised": false, "strongest_bragg_peak_of_the_cations": 0.261, "mean_atom_of_the_channel_faces": {"bonds_to_insulator_anions": 1.812, "bonds_to_insulator_cations": 0.0, "bonds_along_the_face": 0.125, "share_with_under_four_bonds": 0.125}, "largest_force_left_ev_angstrom": 0.138, "quench_ps": 13.8, "structure_from_learned_potential": {"lattice_angstrom": [[11.361, 0.0, 0.0], [0.0, 11.361, 0.0], [0.0, 0.0, 31.755]], "sites_fractional": [["Ge", 0.0023, 0.0119, 0.4367], ["Ge", 0.271, 0.2878, 0.4537], ["Ge", 0.0037, 0.4801, 0.451], ["Ge", 0.3087, 0.795, 0.4493], ["Ge", 0.4679, 0.9559, 0.4504], ["Ge", 0.7746, 0.276, 0.4434], ["Ge", 0.4715, 0.4902, 0.4457], ["Ge", 0.8077, 0.7939, 0.4462], ["Ge", 0.1305, 0.3701, 0.4021], ["Ge", 0.3786, 0.1286, 0.4104], ["Ge", 0.1443, 0.8785, 0.4043], ["Ge", 0.3758, 0.6359, 0.4012], ["Ge", 0.6226, 0.383, 0.4032], ["Ge", 0.8731, 0.1339, 0.3961], ["Ge", 0.6322, 0.8786, 0.4063], ["Ge", 0.8968, 0.6307, 0.4038], ["Ge", 0.0047, 0.2548, 0.3557], ["Ge", 0.2584, 0.0096, 0.3594], ["Ge", 0.0132, 0.757, 0.3583], ["Ge", 0.2494, 0.505, 0.3586], ["Ge", 0.5015, 0.2493, 0.3605], ["Ge", 0.7461, 0.0016, 0.3573], ["Ge", 0.5093, 0.7532, 0.3583], ["Ge", 0.7552, 0.5077, 0.3596], ["Ge", 0.125, 0.125, 0.313], ["Ge", 0.375, 0.375, 0.313], ["Ge", 0.125, 0.625, 0.313], ["Ge", 0.375, 0.875, 0.313], ["Ge", 0.625, 0.125, 0.313], ["Ge", 0.875, 0.375, 0.313], ["Ge", 0.625, 0.625, 0.313], ["Ge", 0.875, 0.875, 0.313], ["Ge", 0.0, 0.0, 0.2683], ["Ge", 0.25, 0.25, 0.2683], ["Ge", 0.0, 0.5, 0.2683], ["Ge", 0.25, 0.75, 0.2683], ["Ge", 0.5, 0.0, 0.2683], ["Ge", 0.75, 0.25, 0.2683], ["Ge", 0.5, 0.5, 0.2683], ["Ge", 0.75, 0.75, 0.2683], ["Ge", 0.125, 0.375, 0.2236], ["Ge", 0.375, 0.125, 0.2236], ["Ge", 0.125, 0.875, 0.2236], ["Ge", 0.375, 0.625, 0.2236], ["Ge", 0.625, 0.375, 0.2236], ["Ge", 0.875, 0.125, 0.2236], ["Ge", 0.625, 0.875, 0.2236], ["Ge", 0.875, 0.625, 0.2236], ["Ge", 0.0, 0.25, 0.1789], ["Ge", 0.25, 0.0, 0.1789], ["Ge", 0.0, 0.75, 0.1789], ["Ge", 0.25, 0.5, 0.1789], ["Ge", 0.5, 0.25, 0.1789], ["Ge", 0.75, 0.0, 0.1789], ["Ge", 0.5, 0.75, 0.1789], ["Ge", 0.75, 0.5, 0.1789], ["Ge", 0.125, 0.125, 0.1342], ["Ge", 0.375, 0.375, 0.1342], ["Ge", 0.125, 0.625, 0.1342], ["Ge", 0.375, 0.875, 0.1342], ["Ge", 0.625, 0.125, 0.1342], ["Ge", 0.875, 0.375, 0.1342], ["Ge", 0.625, 0.625, 0.1342], ["Ge", 0.875, 0.875, 0.1342], ["Ge", 0.0063, 0.9946, 0.0863], ["Ge", 0.2493, 0.2485, 0.0878], ["Ge", 0.9869, 0.5204, 0.0871], ["Ge", 0.2558, 0.7437, 0.0873], ["Ge", 0.4945, 0.0078, 0.0902], ["Ge", 0.7484, 0.2514, 0.0919], ["Ge", 0.5002, 0.5017, 0.086], ["Ge", 0.745, 0.7529, 0.0863], ["Ge", 0.1189, 0.3874, 0.0512], ["Ge", 0.3723, 0.1194, 0.0403], ["Ge", 0.1414, 0.8681, 0.0392], ["Ge", 0.3797, 0.6262, 0.0365], ["Ge", 0.6281, 0.369, 0.0447], ["Ge", 0.8749, 0.1321, 0.049], ["Ge", 0.6219, 0.8909, 0.0456], ["Ge", 0.8518, 0.6364, 0.0305], ["Ge", 0.9765, 0.2815, 0.009], ["Ge", 0.2992, 0.9572, 0.9921], ["Ge", 0.0588, 0.7372, 0.9837], ["Ge", 0.2353, 0.4882, 0.9976], ["Ge", 0.5269, 0.2259, 0.0008], ["Ge", 0.7406, 0.0342, 0.0022], ["Ge", 0.4813, 0.7971, 0.9981], ["Ge", 0.7586, 0.4647, 0.9937], ["N", 0.4511, 0.1779, 0.77], ["O", 0.4282, 0.536, 0.8088], ["Dy", 0.0999, 0.4939, 0.9102], ["O", 0.1927, 0.015, 0.8378], ["Zr", 0.7174, 0.6674, 0.5967], ["Dy", 0.5393, 0.9302, 0.5681], ["O", 0.1927, 0.2672, 0.5009], ["O", 0.0068, 0.8901, 0.783], ["O", 0.8062, 0.7323, 0.4969], ["O", 0.3729, 0.0241, 0.5808], ["Dy", 0.4262, 0.6496, 0.5413], ["Zr", 0.7784, 0.4197, 0.8877], ["Dy", 0.4149, 0.451, 0.6372], ["O", 0.9245, 0.5309, 0.8932], ["O", 0.9635, 0.1105, 0.8224], ["Zr", 0.1269, 0.5153, 0.7945], ["O", 0.6536, 0.8359, 0.6396], ["Zr", 0.1847, 0.1958, 0.9302], ["Zr", 0.4468, 0.0068, 0.7259], ["Zr", 0.8076, 0.9093, 0.6656], ["N", 0.0254, 0.3706, 0.8082], ["Zr", 0.3417, 0.6532, 0.8465], ["O", 0.7476, 0.0396, 0.8188], ["Dy", 0.6405, 0.1878, 0.6357], ["Dy", 0.6318, 0.2, 0.8353], ["Zr", 0.5717, 0.6306, 0.9115], ["O", 0.1271, 0.7929, 0.9387], ["Zr", 0.3519, 0.1067, 0.8195], ["N", 0.5878, 0.7575, 0.9559], ["O", 0.5906, 0.5928, 0.6375], ["O", 0.8153, 0.0867, 0.6586], ["O", 0.3874, 0.7865, 0.5924], ["O", 0.6581, 0.3304, 0.7833], ["Dy", 0.2667, 0.2785, 0.7313], ["O", 0.7522, 0.2922, 0.592], ["O", 0.5168, 0.9612, 0.5016], ["O", 0.7947, 0.2473, 0.8735], ["O", 0.5437, 0.5721, 0.4863], ["Dy", 0.0056, 0.6858, 0.6248], ["O", 0.5029, 0.0631, 0.85], ["O", 0.7976, 0.7073, 0.7053], ["O", 0.1189, 0.5848, 0.9757], ["O", 0.141, 0.9783, 0.5352], ["Zr", 0.8856, 0.0247, 0.7727], ["O", 0.4258, 0.9166, 0.6718], ["O", 0.4401, 0.3896, 0.7124], ["Zr", 0.2412, 0.8991, 0.5806], ["Zr", 0.6079, 0.4951, 0.8065], ["Dy", 0.7394, 0.5176, 0.6909], ["O", 0.9626, 0.8699, 0.8787], ["O", 0.2469, 0.3966, 0.9503], ["O", 0.2177, 0.4729, 0.7435], ["O", 0.0918, 0.3108, 0.8934], ["Zr", 0.6657, 0.7597, 0.7461], ["Dy", 0.3049, 0.1608, 0.626], ["O", 0.8241, 0.9819, 0.9587], ["Zr", 0.1918, 0.8649, 0.7932], ["O", 0.3036, 0.7513, 0.502], ["Zr", 0.1283, 0.9164, 0.8931], ["O", 0.6871, 0.4909, 0.9439], ["O", 0.1709, 0.9889, 0.6282], ["O", 0.9146, 0.9027, 0.465], ["Dy", 0.7346, 0.5554, 0.4956], ["O", 0.1037, 0.7754, 0.5757], ["O", 0.468, 0.2667, 0.6253], ["O", 0.1676, 0.8475, 0.7273], ["O", 0.2282, 0.7986, 0.8561], ["O", 0.5044, 0.7381, 0.7176], ["Zr", 0.7925, 0.1704, 0.5485], ["O", 0.0454, 0.1215, 0.4706], ["O", 0.9493, 0.2848, 0.5475], ["O", 0.7329, 0.7616, 0.8054], ["N", 0.7723, 0.5296, 0.5577], ["O", 0.0648, 0.5099, 0.4991], ["O", 0.4734, 0.297, 0.9558], ["O", 0.8554, 0.4097, 0.4602], ["O", 0.7368, 0.6826, 0.8954], ["O", 0.7323, 0.2104, 0.4905], ["Dy", 0.8738, 0.6793, 0.8437], ["N", 0.2772, 0.1013, 0.6985], ["O", 0.0712, 0.2881, 0.7085], ["Zr", 0.0859, 0.4314, 0.6697], ["O", 0.9365, 0.3399, 0.6473], ["O", 0.0641, 0.0914, 0.899], ["O", 0.7911, 0.9187, 0.7291], ["N", 0.6249, 0.5675, 0.7492], ["O", 0.1995, 0.5381, 0.8536], ["O", 0.2253, 0.2276, 0.7973], ["O", 0.2683, 0.6917, 0.7868], ["Dy", 0.9619, 0.8629, 0.5396], ["O", 0.5631, 0.1198, 0.6967], ["Zr", 0.4254, 0.3686, 0.9027], ["O", 0.3195, 0.2341, 0.8806], ["Zr", 0.1401, 0.9892, 0.6913], ["O", 0.3456, 0.5013, 0.5729], ["O", 0.8837, 0.4347, 0.7282], ["O", 0.1771, 0.2328, 0.5796], ["Zr", 0.5628, 0.2735, 0.7305], ["N", 0.581, 0.3882, 0.8701], ["O", 0.5669, 0.9114, 0.7649], ["Dy", 0.608, 0.898, 0.8349], ["O", 0.0595, 0.6042, 0.6853], ["O", 0.0027, 0.6383, 0.7897], ["O", 0.2484, 0.0174, 0.9418], ["O", 0.7007, 0.3166, 0.6868], ["O", 0.0793, 0.2055, 0.978], ["O", 0.8447, 0.5657, 0.6337], ["O", 0.3347, 0.962, 0.7788], ["Zr", 0.0811, 0.1489, 0.5348], ["Zr", 0.8843, 0.4184, 0.5899], ["Dy", 0.9851, 0.7433, 0.7289], ["Zr", 0.4746, 0.7521, 0.6558], ["O", 0.5062, 0.7273, 0.8611], ["O", 0.84, 0.2028, 0.7556], ["O", 0.6688, 0.0713, 0.5777], ["O", 0.6346, 0.1298, 0.9777], ["Zr", 0.8598, 0.3718, 0.7839], ["O", 0.0601, 0.4906, 0.6016], ["O", 0.9212, 0.0489, 0.5486], ["O", 0.9925, 0.0675, 0.7168], ["O", 0.7198, 0.9175, 0.8913], ["O", 0.8794, 0.3701, 0.9748], ["Zr", 0.9039, 0.2238, 0.6958], ["N", 0.3614, 0.4064, 0.4709], ["O", 0.3628, 0.6178, 0.6688], ["O", 0.5966, 0.7354, 0.556], ["O", 0.8569, 0.7901, 0.5931], ["N", 0.8984, 0.7253, 0.983], ["O", 0.2444, 0.366, 0.6554], ["O", 0.4052, 0.5522, 0.9038], ["Dy", 0.8638, 0.0481, 0.8816], ["Zr", 0.09, 0.2192, 0.8372], ["Dy", 0.394, 0.5835, 0.7379], ["O", 0.9764, 0.85, 0.668], ["Zr", 0.7617, 0.8144, 0.9395], ["Dy", 0.1829, 0.4184, 0.5504], ["N", 0.7824, 0.4955, 0.828]]}, "structure_after_r2scan": {"lattice_angstrom": [[11.361, 0.0, 0.0], [0.0, 11.361, 0.0], [0.0, 0.0, 31.755]], "sites_fractional": [["Ge", 0.9936, 0.0048, 0.4391], ["Ge", 0.2643, 0.2782, 0.4585], ["Ge", 0.9973, 0.4672, 0.4557], ["Ge", 0.3047, 0.7899, 0.4532], ["Ge", 0.4648, 0.9478, 0.4508], ["Ge", 0.7686, 0.2672, 0.4456], ["Ge", 0.4678, 0.4792, 0.4467], ["Ge", 0.7994, 0.7865, 0.4486], ["Ge", 0.1266, 0.3665, 0.4039], ["Ge", 0.3746, 0.1231, 0.4109], ["Ge", 0.1405, 0.8749, 0.4069], ["Ge", 0.3718, 0.6313, 0.4033], ["Ge", 0.6212, 0.376, 0.4035], ["Ge", 0.8706, 0.1302, 0.397], ["Ge", 0.6282, 0.8747, 0.4052], ["Ge", 0.8932, 0.6239, 0.4058], ["Ge", 0.0025, 0.2517, 0.3564], ["Ge", 0.2542, 0.0048, 0.36], ["Ge", 0.0102, 0.7531, 0.3603], ["Ge", 0.2466, 0.5016, 0.36], ["Ge", 0.4969, 0.2456, 0.361], ["Ge", 0.7443, 0.9993, 0.3575], ["Ge", 0.5042, 0.7483, 0.3585], ["Ge", 0.7527, 0.5042, 0.3604], ["Ge", 0.125, 0.125, 0.313], ["Ge", 0.375, 0.375, 0.313], ["Ge", 0.125, 0.625, 0.313], ["Ge", 0.375, 0.875, 0.313], ["Ge", 0.625, 0.125, 0.313], ["Ge", 0.875, 0.375, 0.313], ["Ge", 0.625, 0.625, 0.313], ["Ge", 0.875, 0.875, 0.313], ["Ge", 0.0, 0.0, 0.2683], ["Ge", 0.25, 0.25, 0.2683], ["Ge", 0.0, 0.5, 0.2683], ["Ge", 0.25, 0.75, 0.2683], ["Ge", 0.5, 0.0, 0.2683], ["Ge", 0.75, 0.25, 0.2683], ["Ge", 0.5, 0.5, 0.2683], ["Ge", 0.75, 0.75, 0.2683], ["Ge", 0.125, 0.375, 0.2236], ["Ge", 0.375, 0.125, 0.2236], ["Ge", 0.125, 0.875, 0.2236], ["Ge", 0.375, 0.625, 0.2236], ["Ge", 0.625, 0.375, 0.2236], ["Ge", 0.875, 0.125, 0.2236], ["Ge", 0.625, 0.875, 0.2236], ["Ge", 0.875, 0.625, 0.2236], ["Ge", 0.0, 0.25, 0.1789], ["Ge", 0.25, 0.0, 0.1789], ["Ge", 0.0, 0.75, 0.1789], ["Ge", 0.25, 0.5, 0.1789], ["Ge", 0.5, 0.25, 0.1789], ["Ge", 0.75, 0.0, 0.1789], ["Ge", 0.5, 0.75, 0.1789], ["Ge", 0.75, 0.5, 0.1789], ["Ge", 0.125, 0.125, 0.1342], ["Ge", 0.375, 0.375, 0.1342], ["Ge", 0.125, 0.625, 0.1342], ["Ge", 0.375, 0.875, 0.1342], ["Ge", 0.625, 0.125, 0.1342], ["Ge", 0.875, 0.375, 0.1342], ["Ge", 0.625, 0.625, 0.1342], ["Ge", 0.875, 0.875, 0.1342], ["Ge", 0.0063, 0.9927, 0.0876], ["Ge", 0.2499, 0.2465, 0.0885], ["Ge", 0.987, 0.5184, 0.0875], ["Ge", 0.2569, 0.7408, 0.0882], ["Ge", 0.4931, 0.0077, 0.0908], ["Ge", 0.749, 0.25, 0.0924], ["Ge", 0.5001, 0.5006, 0.0864], ["Ge", 0.746, 0.7498, 0.0869], ["Ge", 0.1165, 0.381, 0.0524], ["Ge", 0.3655, 0.1131, 0.04], ["Ge", 0.1375, 0.862, 0.0417], ["Ge", 0.3772, 0.6206, 0.0362], ["Ge", 0.6246, 0.3644, 0.0453], ["Ge", 0.87, 0.1232, 0.0498], ["Ge", 0.6175, 0.8852, 0.0479], ["Ge", 0.847, 0.6279, 0.0304], ["Ge", 0.9755, 0.2714, 0.0113], ["Ge", 0.2939, 0.9447, 0.9929], ["Ge", 0.0573, 0.7259, 0.9877], ["Ge", 0.2277, 0.4787, 0.9974], ["Ge", 0.5201, 0.2218, 0.0023], ["Ge", 0.7318, 0.0247, 0.0043], ["Ge", 0.4849, 0.7884, 0.999], ["Ge", 0.7557, 0.4558, 0.9928], ["N", 0.4507, 0.1495, 0.7748], ["O", 0.4149, 0.5181, 0.8135], ["Dy", 0.075, 0.4708, 0.9121], ["O", 0.1792, 0.9846, 0.8396], ["Zr", 0.6972, 0.6418, 0.6001], ["Dy", 0.5203, 0.9042, 0.5659], ["O", 0.1903, 0.2472, 0.5056], ["O", 0.985, 0.859, 0.7876], ["O", 0.7955, 0.727, 0.5001], ["O", 0.351, 0.9887, 0.5752], ["Dy", 0.4106, 0.6179, 0.5427], ["Zr", 0.7521, 0.3922, 0.8852], ["Dy", 0.3933, 0.4203, 0.6413], ["O", 0.901, 0.5062, 0.8916], ["O", 0.9546, 0.0857, 0.8214], ["Zr", 0.1159, 0.4883, 0.7983], ["O", 0.6357, 0.8004, 0.645], ["Zr", 0.1739, 0.1804, 0.9307], ["Zr", 0.4317, 0.957, 0.723], ["Zr", 0.7935, 0.8783, 0.6644], ["N", 0.0102, 0.3457, 0.8101], ["Zr", 0.327, 0.6339, 0.8509], ["O", 0.7369, 0.0142, 0.819], ["Dy", 0.6219, 0.1548, 0.6363], ["Dy", 0.6093, 0.1693, 0.8294], ["Zr", 0.5649, 0.6272, 0.9139], ["O", 0.1339, 0.788, 0.9458], ["Zr", 0.3408, 0.0723, 0.8179], ["N", 0.5922, 0.7459, 0.9593], ["O", 0.5696, 0.5654, 0.6389], ["O", 0.7969, 0.0557, 0.6584], ["O", 0.3664, 0.7507, 0.5934], ["O", 0.6403, 0.3088, 0.7789], ["Dy", 0.2431, 0.2526, 0.7301], ["O", 0.7294, 0.2663, 0.5924], ["O", 0.5233, 0.9502, 0.5005], ["O", 0.7813, 0.2258, 0.8694], ["O", 0.5366, 0.5583, 0.4888], ["Dy", 0.9843, 0.6566, 0.6262], ["O", 0.4868, 0.0353, 0.8515], ["O", 0.7799, 0.6728, 0.7088], ["O", 0.1093, 0.573, 0.9769], ["O", 0.1143, 0.9499, 0.5351], ["Zr", 0.8695, 0.9948, 0.7728], ["O", 0.4095, 0.9024, 0.6616], ["O", 0.421, 0.3581, 0.7135], ["Zr", 0.2211, 0.8615, 0.577], ["Zr", 0.5867, 0.4677, 0.8029], ["Dy", 0.7142, 0.4906, 0.693], ["O", 0.9379, 0.8505, 0.8948], ["O", 0.2332, 0.3842, 0.9519], ["O", 0.2091, 0.4483, 0.7485], ["O", 0.0743, 0.2898, 0.895], ["Zr", 0.6434, 0.7405, 0.746], ["Dy", 0.2956, 0.1107, 0.6268], ["O", 0.8147, 0.9715, 0.962], ["Zr", 0.1727, 0.8381, 0.7957], ["O", 0.2997, 0.7476, 0.5067], ["Zr", 0.1151, 0.8976, 0.8968], ["O", 0.6809, 0.4761, 0.9436], ["O", 0.1604, 0.946, 0.6279], ["O", 0.903, 0.8966, 0.4666], ["Dy", 0.7274, 0.5468, 0.4967], ["O", 0.0787, 0.7446, 0.5752], ["O", 0.4472, 0.2322, 0.6298], ["O", 0.1455, 0.82, 0.7299], ["O", 0.198, 0.77, 0.8599], ["O", 0.4659, 0.752, 0.7188], ["Zr", 0.7736, 0.1465, 0.549], ["O", 0.0303, 0.114, 0.4741], ["O", 0.9332, 0.2597, 0.5505], ["O", 0.7112, 0.7318, 0.8046], ["N", 0.759, 0.511, 0.5587], ["O", 0.0599, 0.4859, 0.5042], ["O", 0.4673, 0.2922, 0.9572], ["O", 0.8494, 0.3992, 0.4642], ["O", 0.7241, 0.6758, 0.8925], ["O", 0.7205, 0.1968, 0.491], ["Dy", 0.8528, 0.6392, 0.8398], ["N", 0.2582, 0.0664, 0.7002], ["O", 0.047, 0.2625, 0.7114], ["Zr", 0.0588, 0.4044, 0.6717], ["O", 0.9134, 0.311, 0.6486], ["O", 0.0525, 0.0727, 0.8995], ["O", 0.7779, 0.8877, 0.7289], ["N", 0.5865, 0.5565, 0.7473], ["O", 0.1867, 0.5134, 0.8583], ["O", 0.2151, 0.1986, 0.7978], ["O", 0.2557, 0.6704, 0.7908], ["Dy", 0.9377, 0.8413, 0.5422], ["O", 0.5442, 0.0796, 0.6972], ["Zr", 0.416, 0.3527, 0.9023], ["O", 0.3045, 0.2187, 0.8844], ["Zr", 0.1204, 0.9561, 0.6911], ["O", 0.3269, 0.4735, 0.5768], ["O", 0.8613, 0.412, 0.7298], ["O", 0.1631, 0.1991, 0.5838], ["Zr", 0.5416, 0.2373, 0.7287], ["N", 0.5677, 0.3572, 0.8676], ["O", 0.5578, 0.8922, 0.7686], ["Dy", 0.5966, 0.8727, 0.8373], ["O", 0.0391, 0.5771, 0.6871], ["O", 0.9926, 0.6098, 0.7908], ["O", 0.2388, 0.0041, 0.9437], ["O", 0.6871, 0.2797, 0.6873], ["O", 0.076, 0.1908, 0.9814], ["O", 0.8211, 0.5381, 0.6361], ["O", 0.3194, 0.9299, 0.7785], ["Zr", 0.065, 0.1236, 0.5378], ["Zr", 0.8623, 0.3916, 0.5914], ["Dy", 0.9647, 0.7134, 0.7306], ["Zr", 0.4546, 0.7295, 0.6543], ["O", 0.4817, 0.7232, 0.8666], ["O", 0.8215, 0.1734, 0.7563], ["O", 0.6502, 0.0431, 0.5779], ["O", 0.6312, 0.1271, 0.9812], ["Zr", 0.8453, 0.3408, 0.7841], ["O", 0.0368, 0.4634, 0.6045], ["O", 0.9033, 0.0273, 0.5525], ["O", 0.9741, 0.0366, 0.717], ["O", 0.7054, 0.9168, 0.8935], ["O", 0.8801, 0.3617, 0.9775], ["Zr", 0.8798, 0.1928, 0.6957], ["N", 0.3587, 0.3959, 0.4734], ["O", 0.3503, 0.5935, 0.6722], ["O", 0.5778, 0.7104, 0.5587], ["O", 0.8342, 0.7709, 0.5989], ["N", 0.8979, 0.7152, 0.9847], ["O", 0.2206, 0.3458, 0.6596], ["O", 0.405, 0.5352, 0.9069], ["Dy", 0.8504, 0.0417, 0.8799], ["Zr", 0.0798, 0.1954, 0.8375], ["Dy", 0.3727, 0.5707, 0.7405], ["O", 0.9616, 0.8182, 0.6696], ["Zr", 0.7829, 0.8088, 0.9329], ["Dy", 0.1654, 0.3881, 0.5573], ["N", 0.7596, 0.4697, 0.8256]]}, "definitions": "The barrier for holes is the channel's valence edge less the insulator's, and that for electrons is the insulator's conduction edge less the channel's. By our own rule, the glass's valence edge passes over one filled level for every 20 anions, which in oxides usually puts it 0.2 to 0.7 eV under the highest, and with nitrogen can put it further. Its conduction edge passes over up to as many empty levels that are spread over fewer than ten atoms.", "run_times": ["r²SCAN and HSE06 on the channel's crystal in our DFT code (8 atoms): 44 s on 16 vCPUs (Intel Xeon).", "melt, quench and vibrations of the glass with PET-MAD, 6 runs (95 atoms): 856 to 985 s each on 4 vCPUs (Intel Xeon).", "r²SCAN relaxation of the glass in our DFT code, 6 runs (95 atoms): 174 to 399 s each on 16 vCPUs (AMD EPYC, Intel Xeon).", "levels of the glass in our DFT code, once with HSE06 and twice with dielectric-dependent PBE0, 6 runs (95 atoms): 285 to 389 s each on 16 vCPUs (AMD EPYC, Intel Xeon).", "melt and quench of the insulator on the channel with PET-MAD, 10 runs (225 atoms): 520 to 1,247 s each on 16 vCPUs (AMD EPYC, Intel Xeon).", "r²SCAN relaxation of the stack in our DFT code, 10 runs (225 atoms): 283 to 446 s each on 16 vCPUs (AMD EPYC)."]}